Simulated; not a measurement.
{"formula": "CsSb(PO4)2", "space_group": "P-3", "property": "spin–orbit splittings at the band edges", "method": {"name": "r²SCAN with spin–orbit coupling", "program": "dft", "known_error": "In our tests on 11 semiconductors with no atom heavier than tellurium, r²SCAN's split-off energies were typically 5% under the measured ones (in Carrier and Wei, arXiv:cond-mat/0403409), while its gaps are usually too narrow, and its spin splittings have had only one test against measurement (Sakano et al., arXiv:1205.3005)."}, "notes": ["The bands, and so the gap, were made self-consistent with spin–orbit coupling, with no atom moved.", "The crystal has an inversion, which with time reversal keeps every level twofold, so no band's spins are split.", "The remaining notes are on the crystal's structure and ground state.", "The gap in r²SCAN is typically 20 to 30% too narrow, by our tests."], "values": {"r²SCAN_gap_without_the_coupling_eV": 4.1, "r²SCAN_gap_with_the_coupling_eV": 4.09, "valence_top_at": "A", "conduction_bottom_at": "Γ", "valence_spin_splitting_meV": 0, "valence_spin_splitting_coefficient_α_eV_Å": 0, "conduction_spin_splitting_meV": 0, "conduction_spin_splitting_coefficient_α_eV_Å": 0}, "structure": {"cell": {"a": 4.851, "c": 9.269}, "sites": [["Cs", "1a", 0, 0, 0], ["Sb", "1b", 0, 0, 0.5], ["P", "2d", "1/3", "2/3", 0.3123], ["O", "2d", "1/3", "2/3", 0.1528], ["O", "6g", 0.0551, 0.3498, 0.3745]], "relaxed_in": "r²SCAN", "starting_structure": "a measured one from the Crystallography Open Database"}, "ground_state": {"method": "r²SCAN", "program": "dft", "energy_above_hull_meV_per_atom": 0, "magnetic_order": "none"}, "notes_on_the_results": {"notes": ["Without the coupling, neither edge is a threefold level that lies clear of the other bands, so no split-off energy is given."]}, "run_times": {"this_property": ["r²SCAN+SOC single point with band energies (12 atoms, 75 k-points, with a search for the band edges over many further k-points): 9 s on 16 vCPUs (AMD EPYC)."]}}